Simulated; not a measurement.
{"formula": "Ba3Fe2WO9", "space_group": "P6_3mc", "property": "surface energy and band edges", "of": {"face": "(0 0 0 1)", "terminations": ["BaO3, with W at 1.00 Å beneath it as cut", "Fe, with 3 O at 1.01 Å beneath it as cut"]}, "method": {"name": "r²SCAN+U (U = 2.5 eV on Fe and 3 eV on W) on a slab", "program": "dft"}, "notes": ["The cut breaks 20.8 Ba–O (2.92 to 3.09 Å) and 10.4 Fe–O (2.18 Å) bonds per nm², for the two new faces together.", "The slab's two sides differ, so its energy and stress are their means, and any pair of numbers is in the order of the terminations.", "With a U, the d or f electrons at a face may have several states, and no other was sought.", "The slab is bare and stoichiometric. A learned potential (PET-OMat) chose its cut.", "The values leave out spin–orbit coupling.", "The remaining notes are on the crystal's structure and ground state.", "In our tests on oxides, the gap in r²SCAN with a U missed measured ones by 0.5 eV on average, and was about as often too wide as too narrow.", "r²SCAN+U can choose the wrong magnetic order, or give one to a crystal that really has none."], "caution": "Some of these results are doubtful; see the notes after them.", "structure": {"cell": {"a": 5.778, "c": 14.167}, "sites": [["Ba", "2a", 0, 0, 0], ["Ba", "2b", "1/3", "2/3", 0.147], ["Ba", "2b", "1/3", "2/3", 0.8361], ["Fe", "2a", 0, 0, 0.2389], ["Fe", "2b", "1/3", "2/3", 0.6036], ["W", "2b", "1/3", "2/3", 0.4048], ["O", "6c", 0.1652, 0.8348, 0.6677], ["O", "6c", 0.1724, 0.8276, 0.3333], ["O", "6c", 0.484, 0.516, 0.4922]], "relaxed_in": "r²SCAN+U (U = 2.5 eV on Fe and 3 eV on W)", "starting_structure": "a calculated one from the Materials Project", "slab": {"atoms": 60, "thickness_A": 28.3, "surface_cell": {"a": 5.78, "b": 5.78, "gamma": 120.0}}}, "values": {"mean_surface_energy_J_per_m2": null, "ionisation_energy_eV": null, "electron_affinity_eV": null}, "ground_state": {"method": "r²SCAN+U", "program": "dft", "energy_above_hull_meV_per_atom": 0, "magnetic_order": "antiferromagnetic"}, "notes_on_the_results": {"notes": ["As cut, the slab has an electric field inside, from a polar cut or from charge that passes between its sides, and it wasn't relaxed. Another termination of this face needn't have one. Such a field tilts a slab's levels, and makes its energy depend on its thickness. So its figures are unreliable, and none is given as a value."], "on_the_method": {"known_error": "None applies, since it gives no value."}}, "run_times": {"this_property": ["The learned potential PET-OMat, first guess at the structure, which DFT may not use (30 atoms): 8 s on 4 vCPUs (Intel Xeon).", "The learned potential PET-OMat, screening and relaxations of candidate slabs, 5 runs: from 1.7 min (at most 96 atoms, 1 face) to 11 min (at most 200 atoms, 9 faces) on 16 vCPUs, summing to 21 min.", "r²SCAN+U relaxation in a fixed cell (90 atoms, 6 k-points, spin-polarised, cell with vacuum, 7 steps): 10 s on one H100 GPU.", "r²SCAN+U relaxation in a fixed cell (90 atoms, 9 k-points, spin-polarised, cell with vacuum, 9 steps): 8.3 min on 16 vCPUs (AMD EPYC).", "r²SCAN+U single point, 2 runs (90 atoms, spin-polarised, cell with vacuum): 2.2 min (8 k-points) and 3.2 min (10 k-points) on 16 vCPUs (Intel Xeon).", "r²SCAN+U single point, 3 runs (30 atoms, spin-polarised): from 1.9 min (40 k-points) to 4.2 min (80 k-points) on 4 vCPUs (Intel Xeon 6975P-C), summing to 8.4 min.", "r²SCAN+U relaxation in a fixed cell, 4 runs (spin-polarised, cell with vacuum): from 2.6 min (90 atoms, 3 k-points, 7 steps) to 17 min (150 atoms, 8 k-points, 8 steps) on 16 vCPUs, summing to 31 min.", "r²SCAN+U single point, 21 runs (spin-polarised): from 37 s (60 atoms, 16 k-points) to 19 min (150 atoms, 8 k-points, cell with vacuum) on 16 vCPUs, summing to 1.8 h.", "r²SCAN+U single point (30 atoms, 32 k-points, spin-polarised): 32 s on 4 vCPUs (Intel Xeon).", "r²SCAN+U single point, 5 runs (spin-polarised, cell with vacuum): from 18 min to 39 min (both of those: 150 atoms, 40 k-points) on 32 vCPUs, summing to 2.3 h.", "r²SCAN+U single point with band energies, 3 runs (bands at 18 k-points, spin-polarised, cell with vacuum): from 7.4 min (120 atoms, 8 k-points) to 15 min (150 atoms, 10 k-points) on 16 vCPUs (AMD EPYC), summing to 35 min.", "r²SCAN+U single point with band energies (30 atoms, 32 k-points, bands at 1 k-point, spin-polarised): 33 s on 4 vCPUs (Intel Xeon).", "HSE06 single point, 4 runs (spin-polarised): from 82 s (30 atoms, 32 k-points) to 22 min (90 atoms, 9 k-points, cell with vacuum) on 16 vCPUs (AMD EPYC), summing to 37 min.", "Together these used 140 vCPU-hours and 10 s of an H100.", "These runs were for 7 cuts of its faces together."]}}